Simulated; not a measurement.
{"formula": "InP", "space_group": "P4_2/mnm", "property": "large polarons", "method": {"name": "r²SCAN+rVV10, by Fröhlich's model and Feynman's solution of it, from the band masses, the Born charges and the vibrations at Γ, with the response to a field in r²SCAN", "program": "dft", "known_error": "In our tests on six simple semiconductors and halides, the electrons' coupling lay within 20% of the value that follows from measurements in five (listed by Devreese, arXiv:cond-mat/0004497) and was half of it in CuCl (whose measured phonon we took from memory), and holes, edges of d or f bands and compounds of Pb, Bi or Po weren't tested."}, "notes": ["Spin–orbit coupling is left out. Where an edge is made of the levels of In, other than s levels, it can change that carrier's mass severalfold, and the other values change with the mass.", "Masses are in electron masses, at the polar phonons' energy from each band edge, and α is the Fröhlich coupling. The model leaves out short-range forces, which can trap a carrier whatever its α.", "The remaining notes are on the crystal's structure and ground state.", "The gap in r²SCAN+rVV10 is typically 20 to 30% too narrow, by our tests."], "caution": "Some of these results are doubtful; see the notes after them.", "values": {"electron_frohlich_coupling": 0.14, "electron_polaron_binding_meV": 5.8, "electron_polaron_mass_m_e": 0.094, "hole_frohlich_coupling": 0.367, "hole_polaron_binding_meV": 15, "hole_polaron_mass_m_e": 0.76, "mean_longitudinal_polar_phonon_meV": 42}, "structure": {"cell": {"a": 7.168, "c": 4.18}, "sites": [["In", "4f", 0.1779, 0.1779, 0], ["P", "4g", 0.182, 0.818, 0]], "relaxed_in": "r²SCAN+rVV10", "starting_structure": "a calculated one from the Alexandria database"}, "ground_state": {"method": "r²SCAN+rVV10", "program": "dft", "energy_above_hull_meV_per_atom": 79, "magnetic_order": "none"}, "notes_on_the_results": {"notes": ["ε∞ is 8.88 and ε₀ is 11.5, and 1/ε∞ − 1/ε₀, as a mean over directions, is 0.0254. The longitudinal polar modes that screen most lie between 35 and 44 meV.", "Electrons, at Γ: the conductivity mass is 0.092, and α uses ⟨√m⟩² = 0.092. Summed over the polar modes, α is 0.14, and with a mean phonon of 42 meV the length √(ħ/2mω) is 31.6 Å. The polaron is bound by 5.8 meV, and its mass is 0.094.", "Holes, at Γ: the conductivity mass is 0.70, and α uses ⟨√m⟩² = 0.65, over 2 bands. Summed over the polar modes, α is 0.37, and with a mean phonon of 42 meV the length √(ħ/2mω) is 11.9 Å. The polaron is bound by 15.4 meV, and its mass is 0.76. With the band's anisotropy, the coupling is taken to add to the polaron's mass as α = 0.49 would in a round band. By direction and band, the masses run from about 0.081 to 2.0 or more, so one mass stands for them only roughly.", "The lowest vibration at Γ, at 11 cm⁻¹, is too near zero to tell whether the crystal would distort.", "With so narrow a calculated gap, ε∞ and a light band's mass can be far off, and the polarons' values with them.", "The remaining notes are on the crystal's structure and ground state.", "The crystal lies 79 meV per atom above another structure of this formula, a measured one (COD 9008852) in space group F-43m."]}, "run_times": {"this_property": ["r²SCAN+rVV10 finite-difference Γ-point phonons with their ground state (8 atoms, 108 k-points): 24 s on 16 vCPUs (Intel Xeon).", "r²SCAN DFPT permittivity and Born charges with their ground state (8 atoms, 108 k-points, 432-point k-mesh for the density and further k-points of its own for the field's response): 34 s on 16 vCPUs (Intel Xeon).", "r²SCAN+rVV10 single point with band energies (8 atoms, 48 k-points, bands at 49 k-points): 14 s on 4 vCPUs (Intel Xeon).", "Together these used 16 vCPU-minutes."]}}